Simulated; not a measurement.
{"formula": "Sr2Ag2IrO6", "space_group": "C2/m", "property": "refractive index and optical absorption", "method": {"name": "r²SCAN by independent particles, moved to HSE06's gap, without excitons, local fields, phonons or spin–orbit coupling", "program": "dft", "known_error": "We have no test on magnets, and in our tests on 54 other crystals with direct gaps over 1.2 eV, it missed the refractive index measured below the gap by 3% on average."}, "notes": ["Spin–orbit coupling, which is left out, may change the gap and this spectrum.", "The onsets share the error of HSE06's gap. In our one test on a magnet of a 4d or 5d metal HSE06's gap was about 2 eV wider than the measured one, and in 44 magnetic insulators of 3d metals it missed by 0.7 eV on average.", "The remaining notes are on the crystal's structure and ground state.", "The magnetic orders were compared without spin–orbit coupling, which is strong on Ir, and can change which is lowest.", "r²SCAN can choose the wrong magnetic order, or give one to a crystal that really has none."], "caution": "Some of these results are doubtful; see the notes after them.", "values": {"refractive_index_at_long_wavelengths": 2.26, "electronic_permittivity": 5.09, "refractive_index_at_589_nm": 2.59, "refractive_index_at_589_nm_by_polarisation": {"along b": 2.43, "at 30° from a": 2.4, "at 34° from c": 2.93}, "birefringence_at_long_wavelengths": 0.172, "birefringence_at_589_nm": 0.525, "abbe_number": null, "onset_of_direct_absorption_at_1_per_μm_eV": 1.78, "onset_above_band_gap_eV": 0.38, "onset_of_direct_absorption_at_10_per_μm_eV": 1.83, "direct_absorption_at_589_nm_per_μm": 6.7, "efficiency_of_an_ideal_solar_cell_0.5_μm_thick_by_direct_absorption_percent": 24.1}, "structure": {"cell": {"a": 6.068, "b": 10.602, "c": 6.169, "beta": 94.2}, "sites": [["Ag", "4g", 0, 0.1373, 0], ["Sr", "4h", 0, 0.335, 0.5], ["Ir", "2c", 0, 0, 0.5], ["O", "4i", 0.2745, 0, 0.6667], ["O", "8j", 0.1184, 0.1361, 0.3233]], "relaxed_in": "r²SCAN", "starting_structure": "a calculated one from the Alexandria database"}, "ground_state": {"method": "r²SCAN", "program": "dft", "energy_above_hull_meV_per_atom": 102, "magnetic_order": "antiferromagnetic"}, "notes_on_the_results": {"notes": ["Every transition is moved up by 0.95 eV, which makes the least direct gap 1.39 eV, as in HSE06. That is also its band gap.", "The transition across r²SCAN's least direct gap is forbidden or nearly so: its Kane energy 2|p|²/m is under 0.01 eV. No transition at that point up to 3.0 eV higher has a mean Kane energy of 1 eV.", "Direct absorption that is under 1 per μm, but can still matter in a thick piece, begins at the least direct gap of 1.39 eV.", "Some polarisation reaches 1 per μm at 1.71 eV, and at 1.82 eV all of them do, a spread of 0.11 eV. The first polarisation lies along b and the last nearly perpendicular to the bc plane, 90° apart.", "Up to 8 eV, the mean ε₂, smoothed by 0.1 eV, has peaks of 3.0 at 2.3 eV, 4.2 at 3.6 eV and 5.2 at 6.2 eV.", "Light of 589 nm lies above the direct gap, so the index there is the real part of a complex one, which we haven't tested and which can change fast with the wavelength. The mean index rises by 0.0995 from 656 to 486 nm, for an Abbe number of 16.1, which doesn't count, since the crystal absorbs at or near those wavelengths.", "Sunlight (AM1.5G) offers 33.3 mA/cm² above the band gap of 1.39 eV, of which a film 500 nm thick on a mirror, with no reflection at its front, absorbs 24.1. With only the radiative loss of a perfect absorber with that gap, a film's efficiency would be 24.1%. That is as uncertain as the absorption near the edge.", "The shift exceeds the gap that it corrects, so the strength of the absorption near the edge is uncertain. Where that absorption is strong, the index is uncertain too, even at long wavelengths. In a magnet one shift for all transitions is crude, and those within an ion's own shell, which colour many such crystals, are missing. If p, d or f levels of Ir form a band edge, spin–orbit coupling mixes them, which can brighten a weak or forbidden transition, though not one that parity forbids, and can shrink the spread between polarisations.", "HSE06 can hold up moments and open a false gap in a compound of a 4d or 5d metal that is really a metal, as many ruthenates and molybdates are.", "The remaining notes are on the crystal's structure and ground state.", "Without a U, the gap in r²SCAN of a compound with moments on an open d shell can be several times too narrow."]}, "run_times": {"this_property": ["HSE06 single point with band energies (22 atoms, 24 k-points, bands at 3 k-points, spin-polarised): 73 s on 16 vCPUs (AMD EPYC).", "r²SCAN single point with independent-particle optics (22 atoms, 256 k-points, 220 bands, k·p interpolation between the k-points, spin-polarised): 3.3 min on 16 vCPUs (AMD EPYC).", "r²SCAN single point with independent-particle optics (22 atoms, 256 k-points, 1 k-point for the optics, 57 empty bands, spin-polarised): 2.1 min on 16 vCPUs (AMD EPYC).", "Together these used 1.8 vCPU-hours."]}}